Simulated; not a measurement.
{"material": "amorphous SiO₂/largely crystalline HfO₂ with an oxide layer of 75% Mo and 25% Sc", "family": "dipole layers between amorphous silica and largely crystalline hafnia", "design": {"dopant": "Sc", "codopant": "Mo", "share": 75}, "added_cations_1e14_per_cm2": {"Mo": 5.44, "Sc": 1.81}, "method": "Learned potentials made this structure. NEP89 quenched the two films, and PET-MAD relaxed them, and then, with every mass set to 25 u, melted the middle of the stack at 5000 K, held it at 3200 K for 4.5 ps, cooled it to 1400 K in 9 ps and then to 100 K, and relaxed it. r²SCAN at 500 eV (PAW, Γ point, dipole correction) then relaxed it for up to 12 steps, towards 0.12 eV/Å. Atoms tagged 0 stayed where the potentials put them, and those tagged 2 moved as one body. The undoped stacks' and crystalline oxides' values were calculated beforehand in the DFT code, with the same PAW files. A threshold shift is the vacuum step of a blank, which is the same stack with a layer of HfO₂, less this stack's.", "check_against_measurements": "This method missed its check: for six elements, differences between mean shifts were 0.32 V off, where 0.25 was allowed and predicting no change gives 0.44. That supports a large change's direction, and not its size. The other quantities are unchecked. No measured shift was compared for Mo. Measured with Sc alone, in other stacks: −0.05 V for a whole film of its oxide, with fixed charge taken out (Adachi et al., ECS Transactions 11(4), 157, 2007).", "limits": "There is no silicon channel, gate metal or fixed charge, and the layer was put at the interface by hand. The potentials have no explicit long-range electrostatics. PET-MAD's energies favour large dipoles more than r²SCAN's do, so it probably exaggerates differences between layers. The slab's free faces can set its gap. The melt's height is fixed by an assumed volume for each oxide, which the added thickness mostly repeats.", "note": "This is one small glass. Its step scatters from glass to glass by 0.6 to 1.2 V, depending on the layer, so only the mean of many is a prediction. A state's shares are as the DFT code divides it among the atoms, and another division would give other shares.", "zero_of_the_shifts": "The blank only adds HfO₂ to HfO₂, which should shift nothing, yet its vacuum step lies 0.26 ± 0.05 V from that of the stack with no layer, for an unknown cause. So the zero of these shifts is unsure by about that much, and those from the blank were mostly more negative than the measured ones. This layer's mean shift is negative from the blank and positive from the stack with no layer, so the calculation doesn't show which way it moves a threshold.", "threshold_shift_of_all_cells_V": {"mean": -0.142, "standard_error": 0.07, "cells": 127, "mean_from_the_stack_with_no_layer": 0.121}, "r2SCAN": {"vacuum_step_hafnia_less_silica_eV": -0.705, "slab_gap_eV": 1.82, "highest_filled_state_shares": {"O": 0.95, "Si": 0.0, "Hf": 0.05, "Sc": 0.0, "Mo": 0.0}, "lowest_empty_state_shares": {"O": 0.37, "Si": 0.01, "Hf": 0.02, "Sc": 0.01, "Mo": 0.59}, "threshold_shift_V": -0.903, "largest_force_left_eV_per_angstrom": 0.106, "dopants": {"Mo": {"effective_coordination_number": 4.08, "oxygen_bond_angstrom": 1.8, "share_of_its_oxygens_on_Si": 0.08, "share_of_its_oxygens_on_Hf": 0.58}, "Sc": {"effective_coordination_number": 4.36, "oxygen_bond_angstrom": 2.039, "share_of_its_oxygens_on_Si": 0.33, "share_of_its_oxygens_on_Hf": 0.44}}, "Si_O_Si_bridges": 44, "oxygens_on_one_Si": 8, "O_O_bonds": 0}, "structure_from_the_learned_potentials": {"cell_angstrom": [10.5, 10.5, 30.0], "elements": "O O O Si O Si O Si O O O Si Si O Si O Si O O Si O O O Si Si O O O Si Si O Si O Si O Si O Si O Si O O Si O Si O O O O Si O O O O O O O O O O Si O Si O Si O O O O O Si O Hf Hf O Hf O O O O O O Hf O Hf Hf O Hf O Hf O O O O O Hf Hf Hf O O Hf O Hf O O O O Hf Hf O O O Hf O O O Hf O O Hf O O O Hf O O O O O O Hf O Hf O O O Hf O O Hf O O Hf O Sc O O Mo O O O O O Mo O O O O O O O Mo O O Mo Mo O O O Sc O Mo O", "tags": "11101001101000111110100100000011100101010110010010110101001111001000111022211212212212111122111211121212112121212212112221222121211121221212122111111111111111111111111111111", "positions_angstrom": [[2.409, 5.47, 9.63], [2.565, 0.994, 11.404], [4.64, 0.516, 9.761], [3.048, 6.274, 8.359], [5.589, 5.609, 9.552], [3.704, 4.766, 5.894], [3.866, 1.414, 7.404], [3.507, 10.336, 10.68], [0.303, 8.488, 9.634], [5.513, 8.206, 5.279], [0.116, 5.822, 10.582], [8.765, 9.824, 6.212], [5.03, 0.634, 8.221], [2.208, 0.648, 5.455], [0.036, 7.437, 10.866], [5.653, 10.25, 13.741], [5.651, 7.105, 8.924], [7.149, 8.598, 12.581], [8.457, 1.616, 9.794], [8.962, 6.721, 6.403], [7.03, 6.051, 11.675], [8.94, 5.704, 7.683], [10.147, 10.12, 5.367], [4.444, 9.22, 13.296], [7.987, 1.631, 8.198], [7.657, 6.452, 5.432], [0.04, 3.918, 8.84], [5.44, 9.821, 7.33], [5.764, 9.775, 5.723], [8.961, 4.293, 8.479], [4.306, 9.387, 11.685], [7.241, 10.043, 13.327], [10.304, 1.466, 11.695], [3.611, 1.467, 5.804], [2.461, 5.691, 5.291], [6.631, 4.896, 10.573], [8.666, 0.412, 7.402], [8.723, 1.648, 11.382], [1.766, 6.825, 7.538], [1.151, 9.747, 9.07], [6.324, 6.992, 7.477], [7.959, 4.445, 9.748], [1.165, 1.668, 10.829], [6.371, 1.542, 8.271], [6.106, 6.777, 5.871], [7.748, 0.64, 12.2], [8.414, 3.063, 7.549], [5.112, 5.533, 5.468], [2.617, 9.464, 9.675], [1.471, 6.856, 5.929], [6.514, 7.999, 9.988], [0.814, 0.795, 9.498], [4.819, 0.511, 5.127], [3.91, 9.226, 16.305], [8.879, 8.308, 6.808], [5.834, 3.713, 11.322], [3.632, 4.993, 7.514], [3.628, 3.132, 5.481], [1.015, 7.715, 12.122], [8.457, 3.142, 12.128], [7.402, 7.607, 11.338], [4.533, 9.494, 18.824], [1.202, 9.896, 5.874], [1.726, 8.403, 5.394], [4.096, 6.411, 14.433], [1.096, 9.805, 7.478], [4.09, 7.516, 8.557], [7.354, 10.024, 5.395], [4.167, 7.374, 20.76], [1.48, 3.28, 10.771], [1.035, 4.639, 9.945], [10.402, 6.494, 5.661], [3.973, 9.428, 24.439], [9.229, 9.424, 24.451], [5.119, 0.676, 24.873], [0.346, 0.858, 19.549], [9.26, 0.806, 20.861], [0.193, 2.424, 23.054], [6.683, 0.831, 17.221], [5.445, 5.927, 23.054], [5.115, 4.178, 24.868], [1.708, 2.75, 18.955], [3.969, 5.925, 24.438], [7.975, 2.424, 22.868], [5.785, 0.537, 19.251], [1.31, 0.676, 23.336], [10.278, 9.455, 19.515], [1.336, 8.417, 13.932], [8.176, 3.077, 16.309], [2.915, 5.925, 20.803], [0.196, 9.425, 23.056], [7.97, 5.927, 22.867], [1.501, 1.035, 21.087], [1.454, 4.16, 21.202], [10.078, 7.437, 14.794], [1.305, 7.674, 23.332], [10.039, 0.327, 15.159], [2.98, 2.609, 20.761], [9.346, 4.166, 21.039], [2.679, 0.68, 24.811], [5.52, 7.874, 19.524], [10.372, 7.67, 24.866], [8.02, 5.878, 20.725], [5.115, 7.676, 24.869], [6.791, 7.628, 21.204], [6.714, 0.684, 21.145], [7.933, 0.676, 24.829], [0.266, 7.489, 19.529], [3.97, 2.425, 24.44], [9.707, 7.826, 17.444], [2.718, 5.922, 22.849], [6.811, 6.251, 18.934], [1.306, 4.174, 23.333], [2.724, 9.436, 22.851], [1.682, 5.704, 19.062], [5.45, 9.428, 23.059], [0.234, 4.226, 19.588], [7.739, 6.068, 16.448], [2.676, 4.177, 24.807], [9.227, 2.421, 24.45], [0.19, 5.922, 23.05], [7.1, 9.35, 19.287], [7.93, 7.676, 24.824], [6.561, 4.176, 23.35], [10.372, 4.172, 24.868], [2.001, 7.936, 18.057], [2.723, 2.423, 22.85], [1.104, 1.841, 15.984], [2.676, 7.678, 24.801], [9.249, 7.595, 20.893], [8.374, 9.43, 20.805], [0.364, 5.5, 16.652], [9.224, 5.922, 24.45], [4.015, 5.096, 13.492], [7.929, 4.175, 24.824], [7.979, 9.433, 22.868], [8.107, 2.556, 20.833], [10.376, 0.673, 24.871], [1.39, 7.388, 21.13], [6.565, 0.677, 23.353], [3.98, 4.289, 20.589], [5.449, 2.426, 23.06], [6.56, 7.677, 23.351], [6.865, 4.204, 21.22], [4.978, 3.544, 12.994], [4.755, 7.655, 13.638], [4.498, 6.551, 18.024], [8.083, 1.853, 17.524], [2.003, 0.462, 18.149], [2.745, 4.082, 16.794], [3.814, 1.602, 16.57], [9.557, 2.129, 14.364], [8.972, 7.718, 11.102], [6.037, 5.692, 17.261], [4.256, 1.586, 19.762], [8.976, 4.926, 14.328], [5.138, 5.986, 15.635], [0.247, 9.981, 13.605], [8.198, 10.189, 14.621], [7.089, 2.3, 19.092], [2.977, 9.514, 13.848], [9.545, 6.591, 16.25], [1.174, 9.508, 15.986], [2.652, 6.821, 15.124], [2.53, 9.449, 17.235], [2.38, 2.344, 17.085], [9.584, 2.554, 18.992], [5.836, 4.053, 17.452], [9.425, 0.666, 17.232], [2.536, 6.04, 17.165], [6.562, 3.273, 14.158], [8.361, 3.386, 13.958], [9.546, 5.808, 19.184]]}, "structure_after_r2SCAN": {"cell_angstrom": [10.5, 10.5, 30.0], "elements": "O O O Si O Si O Si O O O Si Si O Si O Si O O Si O O O Si Si O O O Si Si O Si O Si O Si O Si O Si O O Si O Si O O O O Si O O O O O O O O O O Si O Si O Si O O O O O Si O Hf Hf O Hf O O O O O O Hf O Hf Hf O Hf O Hf O O O O O Hf Hf Hf O O Hf O Hf O O O O Hf Hf O O O Hf O O O Hf O O Hf O O O Hf O O O O O O Hf O Hf O O O Hf O O Hf O O Hf O Sc O O Mo O O O O O Mo O O O O O O O Mo O O Mo Mo O O O Sc O Mo O", "tags": "11101001101000111110100100000011100101010110010010110101001111001000111022211212212212111122111211121212112121212212112221222121211121221212122111111111111111111111111111111", "positions_angstrom": [[2.401, 5.461, 9.625], [2.528, 1.04, 11.378], [4.607, 0.517, 9.754], [3.048, 6.274, 8.359], [5.579, 5.585, 9.491], [3.704, 4.766, 5.894], [3.866, 1.414, 7.404], [3.448, 10.355, 10.655], [0.237, 8.504, 9.623], [5.513, 8.206, 5.279], [0.093, 5.841, 10.556], [8.765, 9.824, 6.212], [5.03, 0.634, 8.221], [2.208, 0.648, 5.455], [-0.03, 7.45, 10.858], [5.496, 10.093, 13.738], [5.641, 7.093, 8.914], [7.041, 8.459, 12.613], [8.42, 1.559, 9.801], [8.962, 6.721, 6.403], [6.983, 5.978, 11.639], [8.94, 5.704, 7.683], [10.147, 10.12, 5.367], [4.236, 9.15, 13.26], [7.987, 1.631, 8.198], [7.657, 6.452, 5.432], [0.04, 3.918, 8.84], [5.44, 9.821, 7.33], [5.764, 9.775, 5.723], [8.961, 4.293, 8.479], [4.206, 9.384, 11.655], [7.087, 9.917, 13.324], [10.228, 1.482, 11.709], [3.611, 1.467, 5.804], [2.461, 5.691, 5.291], [6.591, 4.848, 10.521], [8.666, 0.412, 7.402], [8.626, 1.56, 11.404], [1.766, 6.825, 7.538], [1.091, 9.758, 9.068], [6.324, 6.992, 7.477], [7.951, 4.416, 9.74], [1.088, 1.681, 10.84], [6.371, 1.542, 8.271], [6.106, 6.777, 5.871], [7.669, 0.498, 12.196], [8.414, 3.063, 7.549], [5.112, 5.533, 5.468], [2.558, 9.479, 9.663], [1.471, 6.856, 5.929], [6.468, 7.978, 9.997], [0.75, 0.802, 9.508], [4.819, 0.511, 5.127], [3.343, 8.973, 16.202], [8.879, 8.308, 6.808], [5.726, 3.677, 11.195], [3.632, 4.993, 7.514], [3.628, 3.132, 5.481], [0.918, 7.746, 12.12], [8.238, 3.022, 12.126], [7.341, 7.539, 11.336], [3.589, 9.426, 18.71], [1.202, 9.896, 5.874], [1.726, 8.403, 5.394], [3.69, 6.274, 14.228], [1.096, 9.805, 7.478], [4.09, 7.516, 8.557], [7.354, 10.024, 5.395], [3.307, 7.244, 20.48], [1.428, 3.294, 10.8], [1.016, 4.653, 9.95], [10.402, 6.494, 5.661], [3.024, 9.358, 24.281], [8.281, 9.354, 24.293], [4.171, 0.605, 24.715], [-0.515, 0.737, 19.36], [8.343, 0.708, 20.661], [-0.755, 2.353, 22.896], [6.133, 0.591, 17.004], [4.497, 5.857, 22.896], [4.167, 4.108, 24.71], [0.861, 2.634, 18.838], [3.02, 5.855, 24.28], [7.027, 2.354, 22.71], [4.931, 0.551, 19.038], [0.362, 0.605, 23.178], [9.362, 9.348, 19.337], [1.128, 8.458, 13.957], [7.533, 2.902, 16.106], [2.035, 5.823, 20.666], [-0.752, 9.355, 22.898], [7.022, 5.857, 22.709], [0.582, 0.94, 20.944], [0.558, 4.078, 21.052], [9.746, 7.301, 14.576], [0.357, 7.604, 23.174], [9.806, 0.234, 15.167], [2.077, 2.52, 20.656], [8.467, 4.08, 20.864], [1.731, 0.61, 24.653], [4.726, 7.748, 19.339], [9.424, 7.6, 24.708], [7.201, 5.784, 20.59], [4.167, 7.606, 24.711], [5.906, 7.564, 21.042], [5.759, 0.669, 20.948], [6.985, 0.606, 24.671], [-0.578, 7.418, 19.356], [3.022, 2.355, 24.282], [9.266, 7.636, 17.187], [1.77, 5.852, 22.691], [6.125, 6.245, 18.796], [0.358, 4.103, 23.175], [1.776, 9.366, 22.693], [0.899, 5.579, 18.89], [4.502, 9.358, 22.901], [-0.606, 4.135, 19.42], [7.256, 5.983, 16.327], [1.728, 4.107, 24.649], [8.279, 2.351, 24.292], [-0.758, 5.852, 22.892], [6.165, 9.312, 19.132], [6.982, 7.606, 24.666], [5.612, 4.106, 23.192], [9.424, 4.102, 24.71], [1.406, 7.779, 17.938], [1.775, 2.353, 22.692], [0.854, 1.742, 15.916], [1.728, 7.607, 24.643], [8.384, 7.52, 20.728], [7.478, 9.335, 20.651], [-0.125, 5.306, 16.418], [8.276, 5.852, 24.292], [3.651, 4.991, 13.239], [6.981, 4.105, 24.666], [7.031, 9.363, 22.71], [7.203, 2.479, 20.667], [9.428, 0.602, 24.713], [0.52, 7.301, 20.963], [5.617, 0.607, 23.195], [3.098, 4.179, 20.53], [4.501, 2.356, 22.902], [5.612, 7.606, 23.193], [5.981, 4.129, 21.034], [4.607, 3.433, 12.692], [4.398, 7.547, 13.518], [3.907, 6.479, 17.738], [7.428, 1.694, 17.352], [1.243, 0.303, 18.104], [2.369, 3.857, 16.966], [3.408, 1.243, 16.934], [9.198, 2.068, 14.403], [8.901, 7.696, 11.078], [5.548, 5.637, 17.058], [3.35, 1.538, 19.575], [8.476, 4.841, 14.315], [4.727, 5.813, 15.412], [-0.023, 9.971, 13.549], [7.977, 10.046, 14.655], [6.284, 2.157, 18.852], [2.773, 9.544, 13.777], [9.102, 6.428, 15.952], [0.758, 9.41, 15.938], [2.259, 6.651, 14.951], [2.144, 9.295, 17.348], [1.946, 2.125, 17.223], [8.73, 2.483, 18.86], [5.365, 4.004, 17.314], [8.913, 0.65, 17.164], [1.948, 5.852, 17.053], [6.146, 3.079, 13.9], [7.954, 3.249, 13.944], [8.754, 5.734, 19.032]]}, "run_times": ["melt and quench of 2 cells with the learned potential PET-MAD, 64 runs (173 atoms): 3,276 to 6,754 s each on 4 vCPUs (AMD EPYC).", "r²SCAN relaxation, 128 runs (173 atoms): 110 to 1,056 s each on 16 vCPUs (AMD EPYC, Intel Xeon).", "HSE06 single point, 4 runs (173 atoms): 512 to 878 s each on 16 vCPUs (AMD EPYC, Intel Xeon)."]}